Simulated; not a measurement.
{"formula": "SrZnNi2F8", "space_group": "Cmmm", "property": "altermagnetism and spin splitting", "method": {"name": "r²SCAN+U (U = 2.4 eV on Ni)", "program": "dft", "known_error": "Its classing of a given order agreed with a second analysis for all 137 antiferromagnets in our tests, so it is as sure as the calculated order and structure."}, "notes": ["These values belong to the calculated collinear order, which may well not be the real one, and another order would have others.", "In the calculated order, spins are parallel out to 3.08 Å, and opposed in all of the Ni–Ni pairs at 3.46 Å and in half at 4.90 Å. The real crystal's pattern can be another.", "The remaining notes are on the crystal's structure and ground state.", "In our tests on five chlorides and bromides, the gap in r²SCAN with a U was up to 1.5 eV too narrow. We have tested no fluoride, whose gap may be several eV too narrow.", "r²SCAN+U can choose the wrong magnetic order, or give one to a crystal that really has none."], "structure": {"cell": {"a": 6.806, "b": 7.045, "c": 6.538}, "sites": [["Sr", "2a", 0, 0, 0], ["Zn", "2d", 0, 0, 0.5], ["Ni", "4l", 0, 0.5, 0.2647], ["F", "4i", 0, 0.332, 0], ["F", "4j", 0, 0.3057, 0.5], ["F", "8o", 0.21, 0, 0.2851]], "relaxed_in": "r²SCAN+U (U = 2.4 eV on Ni)", "starting_structure": "a calculated one from the Alexandria database"}, "values": {"is_altermagnet": false, "largest_spin_moment_within_a_sphere_μB": 1.75}, "ground_state": {"method": "r²SCAN+U", "program": "dft", "energy_above_hull_meV_per_atom": 87, "magnetic_order": "antiferromagnetic"}, "notes_on_the_results": {"notes": ["It isn't an altermagnet, since a translation takes one spin's atoms to the other's, which makes the two spins' bands the same at every k-point. None of the orders that were searched is one."]}}